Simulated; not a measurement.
{"formula": "La3GeSe2", "space_group": "Immm", "property": "plasma frequency and Fermi velocity", "method": {"name": "r²SCAN+rVV10", "program": "The DFT code and BoltzTraP2 26.3.1", "known_error": "In our tests on 28 metals, its plasma frequencies missed the measured ones by 13% in the median and were mostly too high, most of all in the magnets Fe and FeSn, at 1.7 and 2.6 times the measured."}, "notes": ["BoltzTraP2 interpolated the bands from 192 irreducible k-points. The sums over the Fermi surface are at 300 K, without spin–orbit coupling. The plasma frequency is Drude's, unscreened. All electrons are taken to have one mean free path λ, which isn't calculated. Correlations that make electrons heavier are left out."], "values": {"plasma_frequency_eV": 3.38, "rms_fermi_velocity_1e5_m_per_s": 6.18, "resistivity_times_mean_free_path_1e-16_ohm_m2": 27.3, "lowest_plasma_frequency_eV": 3.06, "highest_plasma_frequency_eV": 3.61, "resistivity_times_mean_free_path_along_best_axis_1e-16_ohm_m2": 24.9, "resistivity_times_mean_free_path_along_worst_axis_1e-16_ohm_m2": 31.7}, "structure": {"cell": {"a": 4.364, "b": 6.133, "c": 13.05}, "sites": [["La", "2a", 0, 0, 0], ["La", "4i", 0, 0, 0.3385], ["Ge", "2d", 0.5, 0, 0.5], ["Se", "4j", 0.5, 0, 0.1674]], "relaxed_in": "r²SCAN+rVV10", "starting_structure": "a calculated one from the Open Quantum Materials Database"}, "ground_state": {"method": "r²SCAN+rVV10", "program": "dft", "energy_above_hull_meV_per_atom": 0, "magnetic_order": "none"}, "notes_on_the_results": {"notes": ["The plasma frequency is 3.61 eV along b, 3.45 along c and 3.06 along a, with a root mean square of 3.38. On their own k-mesh, these sums have 0.33 states per eV and atom at the Fermi level.", "The resistivity times λ is 24.9 × 10⁻¹⁶ Ω m² along b, 26.3 along c and 31.7 along a, with a harmonic mean of 27.3."]}, "run_times": {"this_property": ["r²SCAN+rVV10 single point with band energies (6 atoms, 243 k-points, bands at 77 k-points): 19 s on 4 vCPUs (AMD EPYC).", "r²SCAN+rVV10 single point with band energies, 2 runs (6 atoms, 243 k-points): 7 s (bands at 192 k-points) and 17 s (bands at 320 k-points) on 16 vCPUs (AMD EPYC).", "BoltzTraP2, band interpolation and Boltzmann transport, 2 runs (6 atoms, 3 bands): 4 s (77 irreducible k-points) and 4 s (192 irreducible k-points) on 4 vCPUs (AMD EPYC).", "Together these used 8.2 vCPU-minutes."]}}